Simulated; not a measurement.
{"formula": "Ba4InNbO8", "space_group": "Cmmm", "property": "lattice thermal conductivity", "of": {"temperature_K": 600}, "method": {"name": "the phonons' Boltzmann equation with three-phonon, four-phonon and isotope scattering, and wave-like tunnelling between branches, on forces from r²SCAN", "program": "The DFT code, phono3py 4.13 and FourPhonon 1.3, with our own scripts for the force constants", "known_error": "In our tests near 300 K, some in PBEsol, crystals that were too anharmonic for this method or had imaginary modes came out at 0.3 to 4 times the measured value."}, "notes": ["The crystal is taken as perfectly ordered, and any mixing of its elements on one kind of site, as in a solid solution, would usually lower the conductivity, and greatly if their masses differ widely.", "An element's sites are numbered in the order in which the structure lists them.", "Wavevectors q are in the reciprocal axes of the conventional cell. After ≡ comes the shortest equivalent one.", "The remaining notes are on the crystal's structure and ground state.", "In a wide-gap oxide of Ti, V, Nb, Ta, Mo or W, the gap in r²SCAN is typically 0 to 15% below the measured edge of absorption, by our tests."], "caution": "Some of these results are doubtful; see the notes after them.", "structure": {"cell": {"a": 5.885, "b": 13.357, "c": 5.899}, "sites": [["Ba", "4i", 0, 0.3535, 0], ["Ba", "4j", 0, 0.1455, 0.5], ["In", "2a", 0, 0, 0], ["Nb", "2c", 0.5, 0, 0.5], ["O", "4i", 0, 0.161, 0], ["O", "4j", 0, 0.3482, 0.5], ["O", "8o", 0.261, 0, 0.2637]], "relaxed_in": "r²SCAN", "starting_structure": "a guess, made by putting other elements into another crystal's structure, and relaxing or resizing it with learned potentials"}, "values": {"conductivity_W_per_m_K": null}, "ground_state": {"method": "r²SCAN", "program": "dft", "energy_above_hull_meV_per_atom": 0, "magnetic_order": "none"}, "notes_on_the_results": {"notes": ["The conductivity isn't settled, since at 600 K the calculated widths of its phonons are on average 8.5% of their frequencies, and we trust this perturbation theory only up to 8%. Without four-phonon scattering, whose calculated rates are unsure once they are so high, the mean width would be 5.7%. The fitted force constants give no imaginary phonon.", "The solution itself came to 1.68 W/(m K), as a mean over directions. That and the figures below may be far off, and count as no values. In our tests, crystals that were too anharmonic mostly came out at 0.4 to 0.9 times their measured conductivities, but CuI at 4 times. The force constants were fitted to the forces in 100 randomly displaced supercells, with Born charges found by perturbation theory with r²SCAN.", "By direction, the solution came to 1.81 W/(m K) along a, 1.49 along b and 1.73 along c.", "The heat capacity is 2.39 MJ/(m³ K). In displacements as large as classical thermal motion's, the cubic forces are 23% of the harmonic ones. The strongest bonds set that figure, which says little of a loosely held atom. Over all the modes, most of which carry little heat, the phonons' widths are on average 8.5% of their frequencies, and would be 5.7% without four-phonon scattering. Four-phonon collisions make 22% of the scattering of those that carry the heat.", "Half of the heat is carried by phonons below 49 cm⁻¹, and nine tenths below 266, in a spectrum that reaches 768 and whose widest gap runs from 694 to 748. Half is carried by free paths of over 12 nm, in modes that hold 0.58% of the heat capacity. Half is carried by phonons that are faster than 2.6 km/s, and half by those that live longer than 4.1 ps. These medians follow whichever modes still carry the heat, so more scattering can raise them.", "By frequency, in steps of 50 cm⁻¹ from zero, the shares of the heat are 50, 21, 9, 6, 3, 2, 1, 2, 1 and 1%, with 4% above 500. By branch, counted from the lowest at each wavevector, the first 6 carry 25, 23, 19, 1, 0 and 0%, and the other 36 together 32%.", "These are the 8 modes with the largest shares of the heat on this mesh of 486 wavevectors, each with its number of equivalent wavevectors, its frequency, speed and lifetime, and their joint share: branch 3 at q = (1/9, 0, 0), ×2, 33 cm⁻¹, 5.0 km/s, 14 ps, 3.5%; branch 3 at q = (0, 0, 1/9), ×2, 33 cm⁻¹, 5.1 km/s, 13 ps, 3.4%; branch 3 at q = (1/9, 1/3, 0), ×4, 54 cm⁻¹, 4.9 km/s, 6.0 ps, 3.1%; branch 3 at q = (1/9, 0, 1/9), ×4, 47 cm⁻¹, 4.9 km/s, 6.7 ps, 2.9%; branch 1 at q = (1/9, 0, 0), ×2, 17 cm⁻¹, 2.7 km/s, 36 ps, 2.6%; branch 2 at q = (0, 1/3, 0), ×2, 22 cm⁻¹, 2.5 km/s, 28 ps, 2.5%; branch 1 at q = (1/9, 1/3, 1/9), ×8, 33 cm⁻¹, 2.6 km/s, 10.0 ps, 2.4%; branch 1 at q = (1/9, 0, 1/9), ×4, 24 cm⁻¹, 2.8 km/s, 16 ps, 2.2%. The modes nearest Γ also stand for the longer waves that the mesh misses, so their shares, and those of the lowest frequencies, depend on the mesh. The four-phonon rates are sampled at random, so the lifetime and share of a mode that is scattered mostly that way can be far off.", "It would be 25% higher without four-phonon scattering, the same with one isotope of each element, and the same by relaxation times, which treat every collision as resisting the flow. Tunnelling between modes gives 30% of it, or 0.50 W/(m K), which is left out of the shares of the heat above. Our own correction for the longest sound waves, which phono3py's mesh samples poorly, gives 11% of the conductivity. In grains of 100 nm, whose walls scatter every phonon, it is 1.46 W/(m K), or 87% as much. That includes 0.50 W/(m K) of tunnelling, which was calculated again with the walls' scattering added to the modes' widths. Of the heat in those grains, tunnelling aside, half is carried below 55 cm⁻¹ and nine tenths below 336, and the lowest three branches carry 60%. With tunnelling, the conductivity within such a grain is 1.57 W/(m K) along a, 1.32 along b and 1.51 along c. Tunnelling isn't calculated again for the mean values without four-phonon scattering and with one isotope of each element, but is held at 0.50 W/(m K).", "By the fitted force constants, the lowest optical mode at Γ is 64 cm⁻¹, moving the atoms mostly along c, with 63% of its kinetic energy on Ba (61% on Ba2) and 37% on O (19% on O1); and the lowest mode of the waves that double the cell, at the zone-boundary point q = (1, 0, 0) ≡ (0, 1, 0), is 51 cm⁻¹, moving the atoms mostly along a, with 59% of its kinetic energy on Ba (31% on Ba2 and 28% on Ba1), 15% on In, 13% on O and 12% on Nb. A mode can be low because its atoms are heavy, so these shares needn't show which atom is held most loosely.", "At 600 K its phonons are strongly damped. Heat then also shifts their frequencies, which is left out, and can change the value by a third or more.", "A separate calculation of its harmonic spectrum, by frozen waves, found no imaginary mode at its own wavevectors."]}, "run_times": {"this_property": ["Drawing of randomly displaced supercells: 2 s on 4 vCPUs (Intel Xeon).", "r²SCAN single point, 60 runs: from 9 s (56 atoms, 6 k-points) to 22 s (70 atoms, 9 k-points) on 16 vCPUs (AMD EPYC), summing to 15 min.", "r²SCAN single point, 44 runs: from 13 s (56 atoms, 3 k-points) to 30 s (56 atoms, 4 k-points) on 4 vCPUs (AMD EPYC), summing to 15 min.", "r²SCAN DFPT permittivity and Born charges with their ground state (14 atoms, 36 k-points, further k-points of its own for the field's response): 12 s on 16 vCPUs (AMD EPYC).", "phono3py and FourPhonon, phonon Boltzmann transport with three-phonon scattering and randomly sampled four-phonon processes, after a fit of force constants to given forces (14 atoms, 486 three-phonon q-points): 4.0 min on 16 vCPUs (AMD EPYC).", "Together these used 6.0 vCPU-hours."]}}